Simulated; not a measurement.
{"title": "Diffusion of Pd through TaSi₂, by Ta vacancies", "series": ["Guests in TaSi₂, on the Ta site", "Pd in silicides, on a metal's site"], "method": "Plane-wave PAW DFT in our DFT code, in a neutral periodic cell of the ideal crystal, of fixed size, at 0 K, with no zero-point energy or spin–orbit coupling. The learned potential PET-OMat-S 1.0 proposed starting structures, and gives none of the values. r²SCAN relaxed them with quicker settings: a 2×2×2 k-mesh, a smearing of 0.2 eV, coarser grids, larger cores for a host's late metals, and plane waves that fade out around 390 eV. r²SCAN's energies are single points at those structures, on a 5×5×5 mesh (interpolated from a coarser one) with that cutoff at 390 eV and a search for lower electronic and magnetic states, and are extrapolated from a smearing of 0.1 eV to none. PBEsol, RPBE and optB86b-vdW gave single points on the coarse mesh, with spin only where r²SCAN has moments and with those structures stretched to each one's own lattice, and take r²SCAN's correction for the mesh. Tantalum has 13 valence electrons.", "search": "The potential found 21 forms and tried 114 paths between them. r²SCAN then made 27 relaxations, screened the saddles that could matter by single points, and made 17 climbing-image elastic bands, from bent starts. No saddle's vibrations were calculated. The search allows one vacancy, within 5.9 Å of the guest, and at most one host atom on a wrong site, so it leaves out clusters of vacancies. This is diffusion through the perfect lattice, while in a real film grain boundaries are often much faster.", "definitions": "The migration barrier is the highest saddle of the lowest path found on which the guest can travel without end, over the defect's lowest form. The pair has to travel as a whole, so the vacancy must also get round the guest, or leave it and come back. A binding energy is positive where the two attract. The activation energies are the highest saddle over the lone guest on its site, with and without the cost of making the vacancy, and hold at low temperature while few guests are paired. But where a vacancy costs less than the binding energy, most guests on these sites are paired in equilibrium, so the one with equilibrium vacancies counts from the pair, and equals the migration barrier. Clusters aren't allowed for. A guest that prefers another sort of site has to pay that difference too. A removed host atom goes to a reservoir at either of two limits. Each is where the host meets that pure element (body-centred cubic Ta; diamond-cubic Si) or, if that comes first, where the other element's vacancies cost nothing. Each method has its own limits, which are named as in r²SCAN. These are outer bounds, which ignore antisites, the host's other compounds and any that the guest would form. A relaxation volume is by how much the defect would swell the crystal at a fixed shape (which the bulk modulus also assumes), and directions are on the conventional cell's three axes.", "known_errors": "Against measurements, the main method's activation energies with equilibrium vacancies, taken at a pure element's chemical potential or midway between the two and not at these records' narrower limits, were 51% off on average (2.25 eV, and at worst 101% too high, for Mo in MoSi₂) for 10 cases in TiC, ZrC, NbC, NiAl, MoSi₂, TiSi₂, CoSi₂ and TiN, and 9 were too high. That misses our mark for the values. The other functionals erred alike. The cell's size and the search's limits explain a part. The rest, which wasn't tested, is probably that real samples are off stoichiometry, and diffuse by clusters of defects or along boundaries. So diffusion in a real film may be many decades faster. The barrier wasn't checked apart from the other terms. In tests, a final mesh 1.6 times as dense moved 9 barriers by 0.01 eV on average (0.4% of their size, and 0.03 eV at most), and 21 vacancies' formation energies by 0.03 eV on average (1.4% of their size, and 0.13 eV at most). Cells of twice the size moved 14 barriers by 0.09 eV on average (3.0% of their size, and 0.39 eV at most), and 12 vacancies' formation energies by 0.07 eV on average (2.3% of their size, and 0.29 eV at most). VASP in our DFT code's place moved 7 barriers by 0.01 eV on average (0.3% of their size, and 0.02 eV at most), and 4 vacancies' formation energies by 0.01 eV on average (0.3% of their size, and 0.02 eV at most). The search can miss a lower path or form. Of 53 routes that a test searched again, twice as hard and with other potentials, 4 ended with a saddle or a resting form over 0.1 eV lower, and 2 with one that much higher, by up to 23% of the barrier. Binding energies are less sure in proportion. The denser mesh moved 7 of them by 0.03 eV on average (9% of their size, and 0.06 eV at most), and the larger cells moved 10 by 0.04 eV (10%, and 0.14 eV at most).", "doubts": ["Some of these results are doubtful; see the notes after them."], "host": {"name": "TaSi₂", "structure": "CrSi₂ type", "space_group": "P6_222 (180)", "r²SCAN lattice constants, Å": [4.777, 4.777, 6.556], "r²SCAN bulk modulus, GPa": 196, "supercell": "162 sites, at least 13.11 Å from their images", "formation energy, eV per atom": {"r²SCAN": -0.46, "PBEsol": -0.58, "RPBE": -0.44, "optB86b-vdW": -0.45}, "r²SCAN mean Bader charges, e": {"Ta": 0.94, "Si": -0.47}, "r²SCAN chemical potentials, in eV from the pure elements'": {"Ta-rich": {"Ta": 0.0, "Si": -0.69}, "Si-rich": {"Ta": -1.38, "Si": 0.0}}}, "values": {"migration barrier, eV": {"r²SCAN": 5.46, "PBEsol": 5.41, "RPBE": 5.09, "optB86b-vdW": 5.17}, "vacancy's formation energy, eV": {"against pure Ta": {"r²SCAN": 3.39, "PBEsol": 3.29, "RPBE": 2.99, "optB86b-vdW": 3.09}, "Ta-rich": {"r²SCAN": 3.39, "PBEsol": 3.29, "RPBE": 2.99, "optB86b-vdW": 3.09}, "Si-rich": {"r²SCAN": 2.01, "PBEsol": 1.54, "RPBE": 1.66, "optB86b-vdW": 1.73}}, "activation energy with equilibrium vacancies, eV": {"Ta-rich": {"r²SCAN": 8.66, "PBEsol": 8.56, "RPBE": 7.96, "optB86b-vdW": 8.12}, "Si-rich": {"r²SCAN": 7.28, "PBEsol": 6.81, "RPBE": 6.62, "optB86b-vdW": 6.76}}, "binding energy of the lowest pair, eV": {"r²SCAN": 0.19, "PBEsol": 0.14, "RPBE": 0.13, "optB86b-vdW": 0.14}, "activation energy at a fixed concentration of vacancies, eV": {"r²SCAN": 5.27, "PBEsol": 5.27, "RPBE": 4.97, "optB86b-vdW": 5.03}, "r²SCAN binding energy of a pair 4.98 Å apart, partly with the quicker settings, eV": 0.02, "the path's highest hop that moves the guest": {"in which": "an atom of Si moves 3.05 Å, an atom of Si moves 3.05 Å and the guest moves 2.37 Å", "its top over the lowest pair, eV": {"r²SCAN": 4.91, "PBEsol": 4.72, "RPBE": 4.46, "optB86b-vdW": 4.57}}, "directions": "That barrier is for travel in all three dimensions.", "agreement": "r²SCAN, PBEsol, RPBE and optB86b-vdW put the migration barrier from 5.09 to 5.46 eV, a spread of 7% of r²SCAN's value."}, "rates": {"about": "Each is log₁₀ of a rate in s⁻¹, as ν exp(−E/kT) with that functional's energy. ν is 3.7 THz, the frequency in a sine-shaped well of the limiting hop's r²SCAN height, length and mass. That leaves out the entropy and the number of equivalent hops, which can add two or more decades, and an error of 0.1 eV is 0.75 decades at 400 °C.", "one pair's passages over the highest saddle": {"100 °C": {"r²SCAN": -61.1, "PBEsol": -60.4, "RPBE": -56.2, "optB86b-vdW": -57.2}, "400 °C": {"r²SCAN": -28.3, "PBEsol": -27.9, "RPBE": -25.6, "optB86b-vdW": -26.1}, "800 °C": {"r²SCAN": -13.1, "PBEsol": -12.8, "RPBE": -11.4, "optB86b-vdW": -11.7}}}, "the lowest form, in r²SCAN": {"form": "The guest is on a site of Ta, 0.15 Å from its centre. Empty site: Ta (3.1 Å from the guest).", "guest's nearest atoms' distances, Å": {"Si": [2.55, 2.55, 2.64, 2.68, 2.69, 2.71, 2.72, 2.82, 2.83, 3.04], "Ta": [3.22, 3.25]}, "guest's Bader charge, e": -0.58, "guest's Bader volume, Å³": 17.1, "guest's moment, μB": 0.0, "relaxation volume, Å³": -5.4, "atoms around the guest (x y z from it, Å)": "Si 1.26 0.50 2.15; Si -1.24 -0.70 2.12; Si -1.22 0.52 -2.28; Si -2.32 1.33 0.02; Si 1.20 -0.76 -2.29; Si -0.08 2.71 -0.04; Si 2.42 1.24 -0.10; Si -2.40 -1.46 -0.11; Si 2.42 -1.47 -0.06; Si 0.00 -3.04 -0.09; Ta 1.20 1.95 -2.27; Ta 1.19 -2.17 2.10; Ta -1.18 -2.18 -2.27"}, "the highest saddle, in r²SCAN": {"on a hop in which": "an atom of Ta moves 3.28 Å", "guest's nearest atoms' distances, Å": {"Si": [2.51, 2.54, 2.55, 2.56, 2.58, 2.64, 2.74, 2.89, 3.08, 3.13], "Ta": [2.98]}, "guest's Bader charge, e": -0.62, "guest's Bader volume, Å³": 16.7, "guest's moment, μB": 0.0, "relaxation volume, Å³": 4.2, "atoms around the guest (x y z from it, Å)": "Si 1.06 0.78 2.13; Si 2.23 -1.20 -0.08; Si -1.50 -0.36 2.04; Si -2.35 0.90 -0.47; Si 0.99 -0.48 -2.33; Si 2.15 1.53 -0.12; Si -0.23 -2.73 -0.11; Si -1.25 0.77 -2.49; Ta 0.97 -1.89 2.09; Si -2.75 -1.38 -0.17; Si -0.38 3.10 -0.09; Ta -1.42 -1.91 -2.34; Ta 0.94 2.25 -2.31"}, "path": {"about": "Energies here are r²SCAN's with the quicker settings, over form A, which is the lowest with the final ones. These hops can be repeated without end, and each round advances the guest by 2.39 Å along [0 1 0] on average.", "forms": {"A": {"energy, eV": 0.0, "form": "The guest is on a site of Ta, 0.15 Å from its centre. Empty site: Ta (3.1 Å from the guest)."}, "B": {"energy, eV": 0.13, "form": "The guest is on a site of Ta, 0.08 Å from its centre. Empty site: Ta (4.8 Å from the guest)."}, "C": {"energy, eV": 2.68, "form": "The guest is on a site of Si, 0.68 Å from its centre. Empty or shared sites: Ta (2.2 Å from the guest), Ta (3.2 Å from the guest). An atom of Si (2.5 Å from the guest) lies off the sites, 2.36 Å from an atom of Si."}, "D": {"energy, eV": 2.55, "form": "The guest lies off the sites, 0.85 Å from the nearest. Empty or shared sites: Si (0.8 Å from the guest), Ta (2.0 Å from the guest), Ta (3.5 Å from the guest). An atom of Si lies off the sites, 2.31 Å from the guest."}, "E": {"energy, eV": 2.8, "form": "The guest lies off the sites, 1.04 Å from the nearest. Empty or shared sites: Si (1.0 Å from the guest), Ta (3.3 Å from the guest). An atom of Si (2.4 Å from the guest) stands on a site of Ta."}}, "hops": [{"from": "A", "to": "B", "in which": "an atom of Ta moves 3.28 Å", "top, eV": 5.49}, {"from": "B", "to": "C", "in which": "the guest moves 2.23 Å and an atom of Si moves 2.05 Å", "top, eV": 2.81}, {"from": "C", "to": "D", "in which": "an atom of Si moves 2.21 Å, an atom of Si moves 1.95 Å and the guest moves 1.49 Å", "top, eV": 3.53}, {"from": "D", "to": "E", "in which": "an atom of Si moves 1.83 Å and the guest moves 1.74 Å", "top, eV": 3.15}, {"from": "E", "to": "E", "in which": "an atom of Si moves 3.05 Å, an atom of Si moves 3.05 Å and the guest moves 2.37 Å", "top, eV": 4.86}, {"from": "E", "to": "D", "in which": "an atom of Si moves 1.83 Å and the guest moves 1.74 Å", "top, eV": 3.15}, {"from": "D", "to": "C", "in which": "an atom of Si moves 2.21 Å, an atom of Si moves 1.95 Å and the guest moves 1.49 Å", "top, eV": 3.53}, {"from": "C", "to": "B", "in which": "the guest moves 2.23 Å and an atom of Si moves 2.05 Å", "top, eV": 2.81}, {"from": "B", "to": "A", "in which": "an atom of Ta moves 3.28 Å", "top, eV": 5.49}, {"from": "A", "to": "A", "in which": "the guest moves 2.97 Å", "top, eV": 1.7}]}, "notes_on_the_results": {"doubts": ["A host atom's hop limits the path, and atoms can take wrong sites well under its top. Cycles with two host atoms on wrong sites weren't tried, so the barrier is an upper bound."]}, "run_times": ["r²SCAN relaxation of the perfect supercell, in our DFT code (162 atoms): 145 s on 16 vCPUs (AMD EPYC).", "r²SCAN single points at the full cutoff, on the fine mesh with a search for lower electronic states, and on the coarse mesh, in our DFT code, 8 runs (161 to 162 atoms): 353 to 983 s each on 32 vCPUs (AMD EPYC, Intel Xeon).", "single points in PBEsol, RPBE, optB86b-vdW, in our DFT code, 4 runs (161 to 162 atoms): 173 to 2,525 s each on 8 vCPUs (AMD EPYC, Intel Xeon).", "relaxations of a reference crystal or molecule in each functional, in our DFT code, 8 runs (1 to 9 atoms): 5 to 43 s each on 8 vCPUs (AMD EPYC, Intel Xeon).", "a search for forms and paths with the learned potential PET-OMat-S 1.0, which only proposes structures (161 atoms): 1,365 s on 8 vCPUs (Intel Xeon).", "a stretch of the search for the lowest path, which is many r²SCAN relaxations and elastic bands, in our DFT code, 7 runs (161 atoms): 226 to 4,330 s each on 16 vCPUs (AMD EPYC, Intel Xeon).", "a search for single sites' forms with the learned potential PET-OMat-S 1.0, which only proposes structures, 2 runs (161 to 162 atoms): 92 to 294 s each on 4 vCPUs (AMD EPYC, Intel Xeon).", "r²SCAN relaxations of one site, in our DFT code, 2 runs (161 to 162 atoms): 250 to 478 s each on 8 vCPUs (AMD EPYC)."]}